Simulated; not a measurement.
{"formula": "IrCuGe4", "space_group": "I4/mcm", "property": "orbital make-up of the electronic states", "method": {"name": "r²SCAN, with Löwdin's projections of the states", "program": "our DFT code", "known_error": "In our tests on 61 crystals, our DFT code and VASP agreed within 0.05 eV on a centre and 1 point on a share nine times in ten, but another choice of orbitals often changes a share by 10 to 60% of itself, and typically moves a centre by 0.1 eV, or by 0.3 for an early metal's d and 0.7 for a metal's p."}, "notes": ["Our DFT code projects the states on free atoms' orbitals, made orthogonal by Löwdin's method, and our own script averages over energy, so counts and shares are approximate.", "A shell's centre is the mean energy of the middle 80% of its filled states, over all its element's atoms, and its marks are the means around their 10% and 90% points. Its count includes its share of the bonds, so a formally empty shell has one too.", "Energies are from the Fermi level, and states are counted down to −12 eV, or −17 for Ge 4s and Ge 4p. A shell may have gaps between its marks, so its centre is a mean and needn't be a level. Weight in a distant band can pull a mark far out, and the centre too.", "Densities of states are of both spins, and are converged to about 5%, except beside narrow peaks and in dips. Those at the Fermi level are averaged over about 0.1 eV, so beside a steep edge they take in its tail.", "The rest of the states lies in shells that aren't named, such as most elements' outer s, or in no orbital, as between the atoms. Most metals' empty p shells aren't projected on, so their neighbours' counts and shares take in part of that weight.", "These states are calculated without spin–orbit coupling, which would split Ir 5d."], "values": {"filled_shells": {"Ir 5d": {"electrons_per_atom": 8.0, "centre_eV": -4.09, "lower_mark_eV": -6.8, "upper_mark_eV": -1.9}, "Cu 3d": {"electrons_per_atom": 9.7, "centre_eV": -3.43, "lower_mark_eV": -4.9, "upper_mark_eV": -2.1}, "Ge 4s": {"electrons_per_atom": 1.5, "centre_eV": -8.92, "lower_mark_eV": -12.4, "upper_mark_eV": -2.9}, "Ge 4p": {"electrons_per_atom": 2.6, "centre_eV": -4.55, "lower_mark_eV": -10.1, "upper_mark_eV": -1.2}}, "states_at_the_fermi_level_per_eV_per_atom": 0.14, "mean_states_per_eV_per_atom_in_ranges_from_the_fermi_level": {"−1.5 to 0 eV": 0.31, "−0.3 to 0 eV": 0.15, "0 to 0.3 eV": 0.23, "0 to 1.5 eV": 0.36}, "shares_at_the_fermi_level_percent": {"Ge 4p": 50, "Ge 4s": 20, "Ir 5d": 19, "Cu 3d": 5, "the rest": 5}, "states_at_the_fermi_level_per_eV_per_atom_of_its_element": {"Ir 5d": 0.16, "Cu 3d": 0.044, "Ge 4s": 0.043, "Ge 4p": 0.11}}, "structure": {"cell": {"a": 6.077, "c": 10.308}, "sites": [["Ir", "4a", 0, 0, 0.25], ["Cu", "4c", 0, 0, 0], ["Ge", "16l", 0.1482, 0.6482, 0.1308]], "relaxed_in": "r²SCAN", "starting_structure": "a calculated one from the Alexandria database"}, "ground_state": {"method": "r²SCAN", "program": "our DFT code", "energy_above_hull_meV_per_atom": 111, "magnetic_order": "none"}, "notes_on_the_results": {"notes": ["Within 1.5 eV of the Fermi level the density of states, per eV and atom and averaged over about 0.1 eV, is highest (0.56) at the upper end of that range. Within 1.5 eV of the Fermi level it is lowest (0.13) at −0.05 eV."]}, "run_times": {"this_property": ["Our DFT code, r²SCAN single point with density of states (12 atoms, 7×7×7 k-mesh, 13×13×13 k-mesh for the density of states): 22 s on 16 vCPUs (Intel Xeon)."]}}